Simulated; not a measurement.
{"formula": "Ca9Sn3O2", "space_group": "P-3m1", "property": "band gap under pressure", "method": {"name": "r²SCAN, from cells of slightly less and more volume with the shape and atoms relaxed, at 0 K", "program": "dft", "known_error": "In our tests of r²SCAN on nine mostly stiff crystals without moments, the gap's dE/d ln V was on average 1.0 eV from the measured one and its dE/dP 7 meV per GPa, though a soft crystal's error per GPa can be many times that."}, "notes": ["The slopes leave out spin–orbit coupling, which can change them."], "caution": "Some of these results are doubtful; see the notes after them.", "values": {"gap_slope_with_pressure_meV_per_GPa": -7.4, "gap_slope_with_log_volume_eV": 0.36, "least_direct_gap_slope_with_log_volume_eV": 1.51, "hydrostatic_bulk_modulus_GPa": 48.7}, "structure": {"cell": {"a": 6.902, "c": 8.457}, "sites": [["Ca", "3e", 0.5, 0, 0], ["Ca", "6i", 0.1707, 0.8293, 0.3274], ["Sn", "1a", 0, 0, 0], ["Sn", "2d", "1/3", "2/3", 0.667], ["O", "2d", "1/3", "2/3", 0.1637]], "relaxed_in": "r²SCAN", "starting_structure": "a calculated one from the Alexandria database"}, "ground_state": {"method": "r²SCAN", "program": "dft", "energy_above_hull_meV_per_atom": 20, "band_gap_eV": 0.32, "band_gap_with_spin_orbit_eV": 0.31, "magnetic_order": "none"}, "notes_on_the_results": {"notes": ["With 1% less and more volume (steps of 0.01 in ln V), and the shape and atoms relaxed, the pressure changes by +0.50 and −0.48 GPa, which is a bulk modulus of 48.7 GPa. Each 1% of volume changes a by 0.33% and c by 0.33%.", "The r²SCAN gap changes by −4 meV when squeezed and by +3 meV when stretched, so dE/d ln V is 0.36 eV and dE/dP is −7.4 meV per GPa.", "The least direct gap changes by −15 meV when squeezed and by +15 meV when stretched, so its dE/d ln V is 1.51 eV and its dE/dP is −31.0 meV per GPa.", "A slope of under 1 eV in the volume is within the method's error, so even its sign is unsure.", "The remaining notes are on the crystal's structure and ground state.", "In r²SCAN, a gap as narrow as this crystal's is often half the real one, or less."]}, "run_times": {"this_property": ["r²SCAN relaxation in a fixed cell, 5 runs (14 atoms, 144 k-points): from 8 s (1 step) to 16 s (4 steps) on 16 vCPUs (AMD EPYC), summing to 58 s.", "r²SCAN single point with band energies, 3 runs (14 atoms, 100 k-points, bands at 14 k-points): 10 s each on 4 vCPUs (AMD EPYC), summing to 30 s.", "Together these used 17 vCPU-minutes."]}}